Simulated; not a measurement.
{"formula": "Ba2Mg4In3Sn", "space_group": "P-4m2", "property": "electric field gradients and quadrupole couplings", "method": {"name": "r²SCAN", "program": "dft", "known_error": "In our tests on 74 crystals, 83 quadrupole couplings of various elements lay typically 10% from the measured ones, and within 25% four times in five, though small ones can be far off."}, "notes": ["The gradients are for atoms at rest. Vzz is the tensor's principal value of largest size. A coupling is the size of eQVzz/h, for the isotope's tabulated quadrupole moment Q (Stone, IAEA, INDC(NDS)-0833, 2021). A site's number counts its element's sites in the structure's order.", "Spin–orbit coupling is left out, which can move the gradients at and beside In and Sn. In our tests it moved some heavy elements' by next to nothing, and Bi's in Bi₂Se₃ by over half."], "caution": "Some of these results are doubtful; see the notes after them.", "values": {"sites": {"Ba": {"Vzz_1e21_V_per_m2": 3.02, "asymmetry": 0.69, "isotope": "137Ba", "quadrupole_coupling_size_MHz": 17.2, "highest_NQR_line_MHz": 9.28}, "Mg1": {"Vzz_1e21_V_per_m2": -0.16, "asymmetry": 0.0, "isotope": "25Mg", "quadrupole_coupling_size_MHz": 0.767, "highest_NQR_line_MHz": 0.23}, "Mg2": {"Vzz_1e21_V_per_m2": 0.01}, "Mg3": {"Vzz_1e21_V_per_m2": -0.39, "asymmetry": 0.04, "isotope": "25Mg", "quadrupole_coupling_size_MHz": 1.87, "highest_NQR_line_MHz": 0.561}, "In1": {"Vzz_1e21_V_per_m2": -15.5, "asymmetry": 0.0, "Vzz_axis": "along c", "isotope": "115In", "quadrupole_coupling_size_MHz": 290, "highest_NQR_line_MHz": 48.3}, "In2": {"Vzz_1e21_V_per_m2": -0.69, "asymmetry": 0.69, "Vzz_axis": "along c (towards a neighbouring Mg)", "isotope": "115In", "quadrupole_coupling_size_MHz": 12.9, "highest_NQR_line_MHz": 2.06}, "Sn": {"Vzz_1e21_V_per_m2": -16.0, "asymmetry": 0.0}}}, "structure": {"cell": {"a": 4.92, "c": 12.303}, "sites": [["Ba", "2g", 0, 0.5, 0.2521], ["Mg", "1a", 0, 0, 0], ["Mg", "1b", 0.5, 0.5, 0], ["Mg", "2g", 0, 0.5, 0.6339], ["In", "1c", 0.5, 0.5, 0.5], ["In", "2g", 0, 0.5, 0.8672], ["Sn", "1d", 0, 0, 0.5]], "relaxed_in": "r²SCAN", "starting_structure": "a calculated one from the Alexandria database"}, "ground_state": {"method": "r²SCAN", "program": "dft", "energy_above_hull_meV_per_atom": 65, "magnetic_order": "none"}, "notes_on_the_results": {"notes": ["At In2, a coarser mesh of k-points changes the gradient by 16%.", "By Löwdin's projections, In1's p orbital along the axis of Vzz holds 1.08 electrons, and the two across it 0.73 each on average; In2's p orbital along the axis of Vzz holds 1.10 electrons, and the two across it 1.04 each on average. These counts move charge from anions to cations, so they compare only between sites with like neighbours, and to about 0.03 electron. In our tests such counts followed large changes of a gradient, but not always those of about 10%.", "At Ba, Mg1, Mg2, Mg3 and Sn, a coarser mesh of k-points may change the gradient by up to a quarter, or by 0.04 × 10²¹ V/m² where it is small.", "At Mg2 the asymmetry comes out as 0.00, and 25Mg's coupling and highest NQR line as 0.05 and 0.015 MHz. Only Vzz is given as a value, and it shows only that the gradient is near zero, since in a metal so small a one may be mostly the k-mesh's noise."]}, "run_times": {"this_property": ["r²SCAN single point with electric field gradients, 2 runs (10 atoms): 14 s (648 k-points) and 25 s (1,352 k-points) on 16 vCPUs (AMD EPYC).", "r²SCAN single point (10 atoms, 294 k-points): 34 s on 4 vCPUs (AMD EPYC).", "Together these used 13 vCPU-minutes."]}}